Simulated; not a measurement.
{"formula": "LaCuOS", "space_group": "P4/nmm", "property": "point defect", "of": {"defect": "O vacancy"}, "method": {"name": "HSE06 supercell at one k-point, with the atoms held where r²SCAN left them after a search in PBEsol, and corrected for its size", "program": "VASP 6.6.1, with our DFT code for the band gap and the permittivities, and pydefect 0.10.1 for the correction", "known_error": "Seven anion vacancies' levels were 0.5 eV from measured ones on average."}, "notes": ["Charges from +2 to 0 were calculated, in a supercell of 64 atoms whose images lie 11.3 Å apart. There, at one mean-value k-point, away from Γ, VASP relaxed five defect structures with PBEsol, and then, with r²SCAN, the best at each charge that the defect held. A relaxation stops, often at its first step in the second functional, once it is predicted to gain under 4 meV more in the first or 8 meV in the second, and that gain is counted. One that runs out of steps may have up to 50 meV left. The size correction (after Kumagai and Oba) uses a static permittivity of 17 to 23 by axis.", "The remaining notes are on the crystal's structure and ground state.", "r²SCAN puts Cu's and Ag's filled d levels too high, so such a compound's gap is typically 0.6 to 1.1 eV too narrow, and can close."], "caution": "Some of these results are doubtful; see the notes after them.", "structure": {"origin_choice": 2, "cell": {"a": 3.98, "c": 8.536}, "sites": [["La", "2c", 0.25, 0.25, 0.3515], ["Cu", "2a", 0.75, 0.25, 0], ["O", "2b", 0.75, 0.25, 0.5], ["S", "2c", 0.25, 0.25, 0.8419]], "relaxed_in": "r²SCAN", "starting_structure": "a measured one from the Crystallography Open Database"}, "values": {"host_band_gap_eV": 2.89, "stable_charges": [2, 1, 0], "further_charges_may_be_stable": true, "transition_levels": [{"charges": "+2/+1", "above_valence_band_eV": 1.22, "below_conduction_band_eV": 1.67}, {"charges": "+1/0", "above_valence_band_eV": 2.13, "below_conduction_band_eV": 0.76}]}, "ground_state": {"method": "r²SCAN", "program": "our DFT code", "energy_above_hull_meV_per_atom": 0, "magnetic_order": "none"}, "notes_on_the_results": {"notes": ["VASP then ran HSE06 on three of the defect's structures and on the perfect cell, with the atoms held. Those are the states that were stable in r²SCAN or might become so, and the hybrid hasn't tested any other charge. The valence-band top is the perfect cell's highest level, moved by r²SCAN's step from its k-point to the true top, and the gap of 2.9 eV is HSE06's by our DFT code.", "As the Fermi level rises through the gap, the defect's charge goes from +2 to +1, then 0. (+2/+1) lies 1.22 eV above the valence-band top and 1.67 eV below the conduction-band bottom. (+1/0) lies 2.13 eV above the valence-band top and 0.76 eV below the conduction-band bottom. No negative state was found to be stable in the gap.", "Counting from the valence-band top, the study from r²SCAN's energies, in the same gap, has (+2/+1) at 1.32 eV; (+1/0) at 2.21 eV.", "At a charge of +2, its 4 nearest La (at first 2.36 Å away) move about 0.2 Å outwards, and its 4 nearest O (at first 2.81 Å away) move about 0.2 Å inwards. At a charge of +1, with one unpaired electron and 88% of the atoms' spin on four La, its 4 nearest La (at first 2.36 Å away) move about 0.1 Å outwards, and its 4 nearest O (at first 2.81 Å away) move about 0.1 Å inwards. At a charge of 0, its 4 nearest La (at first 2.36 Å away) move about 0.05 Å outwards, and its 4 nearest O (at first 2.81 Å away) move about 0.05 Å inwards.", "Much of the conduction-band bottom lies on La, whose 4f levels r²SCAN misplaces, so the defect's levels are less sure than usual. No run was made at a negative charge, since the search stops where PBEsol shows no level of the defect's own for more electrons, so such a state isn't ruled out.", "HSE06 often makes so wide a gap too narrow, by a few tenths of an eV or, in the widest, by over 2 eV, so levels may lie further from one edge or both than is given, and one just inside the true gap may be missed."]}, "run_times": {"this_property": ["Our DFT code, r²SCAN single point (8 atoms, 64 k-points): 6 s on 4 vCPUs (AMD EPYC).", "Our DFT code, HSE06 single point (8 atoms, 64 k-points): 16 s on 16 vCPUs (AMD EPYC).", "Our DFT code, r²SCAN single point with band energies (8 atoms, 128 k-points, bands at 4 k-points): 6 s on 4 vCPUs (AMD EPYC).", "Our DFT code, r²SCAN DFPT Γ-point phonons, permittivity and Born charges with their ground state (8 atoms, 100 k-points, further k-points of its own for the field's response): 33 s on 16 vCPUs (AMD EPYC).", "pydefect, finite-size charge corrections, 7 runs: 2 to 3 s each on 4 vCPUs, summing to 16 s.", "Its runs, timed or not, include those on the perfect crystal, and the semilocal search for the defect's structures."]}}